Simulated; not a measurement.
{"formula": "Y3RhPt2ZnSn2", "space_group": "Amm2", "property": "Mössbauer parameters", "of": {"nucleus": "119Sn"}, "method": {"name": "r²SCAN", "program": "dft", "known_error": "In our tests its isomer shifts missed 27 measured ones by 0.12 mm/s on average, and its splittings were typically a quarter off, and too large for tin(II)."}, "notes": ["The parameters are for atoms at rest. Velocities are for the γ ray of 23.87 keV. The splitting has the sign of eQVzz, for the excited level's tabulated quadrupole moment Q of −132 mb (Stone, IAEA, INDC(NDS)-0833, 2021).", "The isomer shift is against CaSnO₃ or SnO₂, from the density at the nucleus by a straight line that is fitted to the measured shifts of 27 sites. How well it ranks similar crystals hasn't been tested.", "Spin–orbit coupling is left out, which can move the gradients at and beside Pt and Sn. In our tests it moved some heavy elements' by next to nothing, and Bi's in Bi₂Se₃ by over half."], "structure": {"cell": {"a": 3.8, "b": 13.026, "c": 7.536}, "sites": [["Y", "2a", 0, 0, 0], ["Y", "4d", 0, 0.1971, 0.3736], ["Rh", "2a", 0, 0, 0.5745], ["Pt", "4e", 0.5, 0.1664, 0.0798], ["Zn", "2b", 0.5, 0, 0.3194], ["Sn", "4e", 0.5, 0.1263, 0.7073]], "relaxed_in": "r²SCAN", "starting_structure": "a calculated one from the Open Quantum Materials Database"}, "values": {"sites": {"Sn": {"isomer_shift_mm_per_s": 1.71, "quadrupole_splitting_mm_per_s": 0.39, "Vzz_1e21_V_per_m2": -4.47, "asymmetry": 0.55, "Vzz_axis": "at 73° to its shortest bond (to Rh)"}}}, "ground_state": {"method": "r²SCAN", "program": "dft", "energy_above_hull_meV_per_atom": 28, "magnetic_order": "none"}, "notes_on_the_results": {"notes": ["By Löwdin's projections, Sn's valence shell holds 1.37 s and 2.97 p electrons, of which the p orbital along the axis of Vzz holds 1.07 electrons, and the two across it 0.95 each on average. These counts move charge from anions to cations, so they compare only between sites with like neighbours, and to about 0.03 electron. In our tests an imbalance of under 0.2 electron followed the gradient poorly. In a few test crystals an s electron was worth about +3.6 mm/s of shift, and a p electron −0.4."]}, "run_times": {"this_property": ["r²SCAN single point with electric field gradients, 2 runs (9 atoms): 22 s (1,092 k-points) and 48 s (2,112 k-points) on 16 vCPUs (AMD EPYC).", "r²SCAN single point (9 atoms, 480 k-points): 53 s on 4 vCPUs (AMD EPYC).", "Together these used 22 vCPU-minutes."]}}